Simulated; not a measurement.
{"formula": "Ce2MgPd3Si4", "space_group": "P-4m2", "property": "a calculation that gave no result", "of": {"calculation": "a vacancy", "settings": {"element": "Ce"}}, "method": {"name": "a vacancy, for the crystal as relaxed in r²SCAN", "program": "dft"}, "notes": ["The remaining notes are on the crystal's structure and ground state.", "r²SCAN leaves the 4f electron of trivalent Ce at the Fermi level, which can make an insulator a metal. A partly filled 4f shell has several states in r²SCAN, and a calculation can end in one that is up to 0.1 eV per atom above the lowest.", "r²SCAN can give a metal moments that are too large, or that the real one lacks, and can choose the wrong order."], "structure": {"cell": {"a": 4.209, "c": 10.423}, "sites": [["Ce", "2g", 0, 0.5, 0.2602], ["Mg", "1a", 0, 0, 0], ["Pd", "1b", 0.5, 0.5, 0], ["Pd", "2g", 0, 0.5, 0.6161], ["Si", "1c", 0.5, 0.5, 0.5], ["Si", "1d", 0, 0, 0.5], ["Si", "2g", 0, 0.5, 0.8505]], "relaxed_in": "r²SCAN", "starting_structure": "a calculated one from the Alexandria database"}, "ground_state": {"method": "r²SCAN", "program": "dft", "energy_above_hull_meV_per_atom": 43, "magnetic_order": "antiferromagnetic"}, "notes_on_the_results": {"notes": ["The calculation didn't finish."]}, "run_times": {"this_calculation": ["The learned potential PET-OMat, relaxations of a supercell with a vacancy (79 atoms, 1 defect position): 48 s on 16 vCPUs (AMD EPYC).", "r²SCAN relaxation in a fixed cell, with its SCF unconverged (79 atoms, 16 k-points, spin-polarised): 55 min on 16 vCPUs (Intel Xeon).", "r²SCAN relaxation in a fixed cell, unfinished (79 atoms, 16 k-points, spin-polarised): 5.0 h on 32 vCPUs (Intel Xeon).", "r²SCAN single point, 2 runs (40 atoms, spin-polarised): 9.0 min (32 k-points) and 20 min (250 k-points) on 16 vCPUs (Intel Xeon).", "Together these used 183 vCPU-hours."]}}